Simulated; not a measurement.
{"formula": "Y4CBi2", "space_group": "I4/mmm", "property": "magnetic ground state among collinear orders", "method": {"name": "r²SCAN+rVV10", "program": "dft", "known_error": "On metals with no moment on V to Ni or in an f shell in our tests, it told rightly whether a magnet has a net moment or is an antiferromagnet in 4 of 7, gave moments to 7 of 18 that have no magnetic order, and made weak magnets' moments several times too large. Its competing phases and elements may have used one too. Put on one zero, their energies agreed within 0.13 meV per atom in nine of ten, but about one magnetic run in fifty ended in another state."}, "notes": ["The moments are spins alone, and a site's is that within a sphere whose radius is about 0.4 of its atom's shortest bond.", "A label such as Y1 counts that element's sites, in the structure's order.", "The values with spin–orbit coupling rest on a further run, with no atom moved and the spins started along c. All the others leave it out.", "The polarisation is averaged over about 0.1 eV."], "caution": "Some of these results are doubtful; see the notes after them.", "structure": {"cell": {"a": 4.815, "c": 15.924}, "sites": [["Y", "4c", 0, 0.5, 0], ["Y", "4e", 0, 0, 0.1554], ["C", "2a", 0, 0, 0], ["Bi", "4e", 0, 0, 0.3561]], "relaxed_in": "r²SCAN+rVV10", "starting_structure": "a calculated one from the Open Quantum Materials Database"}, "values": {"magnetic_order": "ferromagnetic", "kind_of_order_is_decided_in_this_method": false, "net_moment_μB_per_formula_unit": 0.86, "magnetisation_T": 0.054, "site_moments_μB": {"Y1": 0.06, "Y2": 0.08, "C": -0.05}, "spin_polarisation_at_fermi_level_percent": 27, "with_spin_orbit": {"net_spin_moment_μB_per_formula_unit": 0.63}, "without_it_on_the_same_k_points": {"net_spin_moment_μB_per_formula_unit": 0.61}, "list_of_orders": [{"order": "parallel spins", "energy_meV_per_magnetic_atom": 0}, {"order": "no moments", "energy_meV_per_magnetic_atom": 1.2}]}, "ground_state": {"method": "r²SCAN+rVV10", "program": "dft", "energy_above_hull_meV_per_atom": 6}, "notes_on_the_results": {"notes": ["By their coarse meshes of k-points, the list's energies can be several meV off.", "The magnetic order is undecided, since the lowest states are too close to rank with confidence. One of them has no moments, and the values are for another. DFT often gives a metal weak moments that the real one lacks, so this one's may not be real.", "No state is clearly lower than this one, of those found from seven collinear starts. The list's distances and energies, per Y, are from rougher runs with fewer k-points, on the structure relaxed from parallel spins. With the two compared states relaxed and with the full k-points, the best other state lies 0.7 meV per Y higher. One rougher run, whose opposed spins are slight within the atomic spheres, ended 0.2 meV per Y above parallel spins, and isn't counted among the other states.", "Its states at the Fermi level have no value with spin–orbit coupling, since the ground state and the further runs with it and without it don't all have the same net moment, which may or may not be the coupling's doing."]}}